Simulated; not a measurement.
{"title": "Selective deposition: MoCl₅ [molybdenum pentachloride] on a layer of the inhibitor IiPr [1,3-diisopropylimidazol-2-ylidene] on amorphous Al₂O₃ with 7.2 OH per nm²", "layer": {"each_molecule_binds_by": "IiPr → IiPr*", "molecules_in_the_full_cell": 1, "molecules_per_nm2": 0.9, "note": "The layer is taken as given here, whether or not it would form and last at a process's temperature."}, "notation": "A star marks what is bound to the surface, and an inhibitor's group is written as its formula in square brackets.", "series": [{"series": "Selective deposition: MoCl₅ [molybdenum pentachloride] on a layer of IiPr [1,3-diisopropylimidazol-2-ylidene] on each surface", "what_changes": "the surface"}, {"series": "Selective deposition: each precursor on a layer of IiPr [1,3-diisopropylimidazol-2-ylidene] on amorphous Al₂O₃ with 7.2 OH per nm²", "what_changes": "the precursor"}, {"series": "Selective deposition: MoCl₅ [molybdenum pentachloride] on a layer of each inhibitor on amorphous Al₂O₃ with 7.2 OH per nm²", "what_changes": "the inhibitor"}], "method": {"slab": "The slab was cut from a glass that the learned potential PET-MAD-S 1.6 quenched from the melt, and that r²SCAN+rVV10 relaxed to zero stress. Its lower part is held, and carries three split water molecules. That potential placed the water, and annealed the slab, and r²SCAN+rVV10 then chose among several forms. Learned potentials proposed the layer's packing. For this record DFT relaxed all but the 52 held atoms of the slab's 138 (Al₃₆C₉H₃₀N₂O₆₁), in a periodic cell of 10.36 by 10.70 Å at 90° (1.11 nm²) that is 27.5 Å high.", "dft": "Plane-wave PAW DFT, with a cutoff of 540 eV (around which the plane waves fade out), the Γ point alone, Gaussian smearing of 0.01 eV and a dipole correction. Each gas is one molecule in a box, at the same cutoff. Structures were converged on r²SCAN+rVV10's own forces, to 0.05 eV/Å, or at worst 0.1, unless a doubt says otherwise, by our optimiser, in which a learned potential only chooses the next point. Each energy is then a single point with a search for lower electronic states, magnetic ones included. The values in HSE06-D3(BJ), optB88-vdW and rev-vdW-DF2 are such single points on r²SCAN+rVV10's structures, and not those methods' own minima or saddles.", "search": "The structures were proposed by the potential PET-MAD (PET-MAD-S 1.6, learned from r²SCAN without spin), with D3(BJ) added. For binding, the whole precursor was dropped on the layer from up to 32 starts, and the lowest were briefly annealed with the layer. A reaction's own start counts as bound too, unless the potential's way in to it has a hump that would hinder it. A lower start behind such a hump is noted, or listed as a reaction if it binds by over 1.8 eV. Each search's energies count from the lowest, in DFT, of a few forms of the layer alone, among them any lower one that it had itself made. These reactions were searched, unless a note says otherwise: up to three sorts with the face itself, at the roomiest places that the layer leaves, and the likeliest of a few sorts of attack on the inhibitor. For each, the precursor was lowered into the layer from up to 32 starts, held with its bonds half made, and annealed. The lowest structures were climbed to saddles, or scanned along those bonds. Where the top was low, the precursor was also drawn back out by stages, to look for a higher point on its way in. DFT then converged the best path's top and its products, but didn't follow the path between them. A saddle has a negative curvature in DFT along the reacting bonds, and may have soft unstable motions besides. Where none was reached, the top is a structure that springs held, without the springs' energy, which can lie above or below the true saddle. Where the way in has a top too, the values are for the one whose free energy at 500 K is estimated to be higher, and each rate takes whichever is higher by its own method and temperature. A second learned potential also annealed some of the best structures, and its structure is used where DFT found that clearly lower. A lower pose or path, or another reaction altogether, may exist.", "warnings": "The optimiser's points go through the program's interface for dynamics, which can warn of a trajectory's energy whenever the search jumps to an unrelated structure. A real change of electronic state at a given structure shows against its single point, and is then listed as a doubt.", "states": "All of these are r²SCAN+rVV10's, unless a key names another method. An atom's number is its place in the cell, and a bonded neighbour is any atom within about 1.3 times the sum of the covalent radii, which at a saddle can be a mere contact. Energies count from the surface before the step, with any arriving gas far away. Atoms' moments are Hirshfeld's. A slab's gap and edges are those of the whole thin slab at its k-points, surface states and underside included, so they aren't the material's own. The dipole is the whole cell's, and is positive where its positive end is on top. The room above a site is the mean distance to the inhibitors' nearest heavy atom from points 1.5, 3 and 4.5 Å above it, each counted up to 6 Å. Positions are those of the precursor and the atoms that hold it, with the vacuum along +z.", "rates": "Rates are by transition-state theory, from each named method's energies on r²SCAN+rVV10's structures, with a value for each temperature. The spread is the range of the methods' logarithms. rev-vdW-DF2 and optB88-vdW are close kin, so their agreement shows little. Gases are ideal, with their translation, rigid rotation, symmetry number and spin. Vibrations from the clean face are r²SCAN+rVV10's harmonic ones for the same sort of state without the inhibitor, so they leave out any entropy that crowding takes. Estimated vibrations come from a rule of ours, which turns a gas's rigid motions into soft vibrations and is fitted to calculated ones, so their prefactors are only typical ones. On 919 calculated states, most of them outside that fit, it misses the free energy's thermal part by 12% on average (about 13-fold in a rate at 280 °C), and by far more with bulky ligands, so it's shifted to match a like calculated state where there is one. Every site is taken to cover 0.2 nm², to match the calculated one, to ignore its neighbours and to trap each molecule that strikes it while it's empty. Desorption follows from that by detailed balance. “At once” marks a constant over kT/h, about 10¹³ s⁻¹, where this theory fails and no spread is given. A reaction's rate is how fast an unreacted site is converted for good, if that were its only reaction. A product can fall back until its by-product leaves, or until a further step uses it up, which is assumed to take a second. Only the time that a site spends unreacted is counted, so a rate can exceed that step's. The rate includes the wait for a molecule, so it can't exceed the collisions, and methods that all reach that limit may still differ on the barrier. Tunnelling, other conformers and a weakly bound molecule's free gliding are left out, so the spread isn't the whole error. These are single steps on an ideal face, and not rates of growth."}, "known_errors": ["This method's transition states missed our check against measurements: r²SCAN+rVV10 put 18 of 19, mostly of small molecules on silicon and metals, lower against the gas than experiments do, and was off by 0.38 eV on average (76% of their mean size, or 3.7 decades in a rate at 250 °C), and rev-vdW-DF2 by 0.30 eV (59%). A second check judged r²SCAN+rVV10's mean errors by pass marks that we fixed beforehand. Its measurements are mostly of small molecules, and its desorptions mostly of weakly bound ones, near 200 K. The 55 free-energy barriers to desorption from metals were 22% off, mostly too high, which passes, but is no better than guessing one value for all (rev-vdW-DF2 was 30% off, mostly too low, and misses). Without Au and Ag r²SCAN+rVV10's error is 32%, which would miss. The 31 on bare oxides and graphite were 18% off, which passes (rev-vdW-DF2 was 29% off, and misses). The 20 prefactors of desorption were 1.5 decades off, mostly too high, which only just passes, but is no better than guessing one value for all. The 16 free-energy barriers to a first reaction on metals were 26% off, mostly too low, which misses (rev-vdW-DF2 was 26% off, mostly too low, and misses). The 14 free-energy barriers to a layer's decomposition on metals were 51% off, mostly too high, which misses, and is no better than guessing one value for all (rev-vdW-DF2 was 50% off, and misses). The worst was four times too high, in a perfect layer that left its fragments no free site, and 3 more layers gave no value. The 10 chances that a precursor reacts at a collision were 4.2 decades off, too high in 8, which misses, and is no better than guessing one value for all (rev-vdW-DF2 was 4.0 decades off, too high in 8, and misses). About half of those references are our estimates from the dose that saturates a face, whereas the calculation is for its best site. The 12 chances that H₂ or CH₄ reacts at a collision with a metal were 1.6 decades off, too high in 12, which passes (rev-vdW-DF2 was 1.0 decades off, too high in 10, and passes). The 43 full layers' densities were 27% off, which misses. On metals the outcome was right for 42 of 43 molecules that react on heating, and 18 of 27 that leave whole, which misses. Another 5 of its slowest cases hadn't ended. No rate was checked for a precursor of Mo, Ru or Hf, on a native oxide, or for any precursor on a layer.", "The layer is one packing in a small periodic cell, on an ideal slab, and a missing molecule repeats in every cell. A real layer has a range of gaps, and boundaries and dirt, and can spread aside to make room. A co-reactant can also change it, as by hydrolysing a silane's remaining ligands. So these numbers don't say whether a real film grows. No barrier in a layer has been checked against a measurement.", "Forty cases on layers were searched again, from another seed and with twice the effort. In r²SCAN+rVV10, 76 bound states moved by 0.06 eV on average (5% of the binding), and three were lower by 0.2 to 0.9 eV. 126 reactions' tops moved by 0.15 eV (13% of their mean distance from the gas's level): 12 were lower by 0.2 to 1.3 eV, and 14 higher by 0.2 to 1.0. So the fastest rate at 250 °C moved over a hundredfold on 17 of 75 faces. Both searches share their potentials and their rules for sites, and can miss the same path.", "Outside the rates, energies are electronic ones, extrapolated to no smearing, with no zero-point, thermal or entropy terms and no spin–orbit coupling. They hold for this slab and coverage, and the slab's size wasn't varied for this case.", "These are calculated steps on ideal slabs, and no forecast of whether or where a film grows, even where the methods agree. A rule that we built on such steps called 22 of 50 published cases of selective deposition rightly (44%), where always saying “no selectivity” gets 25.", "The Al₂O₃ slab isn't in its lowest form. The values here count from the slab as it was prepared, unless they say otherwise."], "doubts": ["This is one patch of 1.1 nm² of one glass, whose sites differ from each other and from other patches'."], "on_the_full_layer": {"the_layer_alone": {"room_above_the_roomiest_site_Å": 4.6, "gap_eV": {"r²SCAN+rVV10": 4.61, "HSE06-D3(BJ)": 5.66}, "band_edges_from_the_vacuum_eV": {"r²SCAN+rVV10": {"highest_filled": -5.49, "lowest_empty": -0.88}, "HSE06-D3(BJ)": {"highest_filled": -6.32, "lowest_empty": -0.66}}, "dipole_e_Å": 0.57}, "binding": {"value": {"quantity": "adsorption energy of the whole precursor, which is negative where it binds", "eV": {"r²SCAN+rVV10": -2.08, "HSE06-D3(BJ)": -2.18, "optB88-vdW": -2.21, "rev-vdW-DF2": -1.88}, "agreement": "The slab's 4 methods with dispersion agree on the sign, and span 0.33 eV, or 16% of r²SCAN+rVV10's value."}, "held_by": "bonding of its Mo to the face's O and hydrogen bonding of its Cl to the face's H", "shortest_distances_Å": {"its Cl to the face's H": 2.28, "its Mo to the face's O": 2.03}, "height_of_its_Mo_above_the_undisturbed_layer's_highest_heavy_atom_Å": -1.5, "bader_charge_of_the_bound_molecule_e": -0.25}, "reactions": [{"sort": "scission of its Mo–Cl bond", "equation": "MoCl₅ → MoCl₄* + Cl*"}, {"sort": "exchange of its Cl with the face's O–H", "equation": "O–H* + MoCl₅ → O–MoCl₄* + HCl", "outcome": "DFT converged a saddle, which in the learned potential leads from the whole precursor to the products. On the way in between the inhibitors, the potential found no hump that lay above both its own top of the reaction and a level 1.1 eV under the gas.", "values": [{"quantity": "energy of the saddle, from the layer and the gas apart", "eV": {"r²SCAN+rVV10": -1.48, "HSE06-D3(BJ)": -1.6, "optB88-vdW": -1.65, "rev-vdW-DF2": -1.35}, "agreement": "The slab's 4 methods with dispersion agree on the sign, and span 0.30 eV, or 20% of r²SCAN+rVV10's value."}, {"quantity": "barrier, from the bound precursor to the saddle", "eV": {"r²SCAN+rVV10": 0.59, "HSE06-D3(BJ)": 0.58, "optB88-vdW": 0.55, "rev-vdW-DF2": 0.53}, "agreement": "The slab's 4 methods with dispersion span 0.06 eV, or 10% of r²SCAN+rVV10's value."}, {"quantity": "that top less the same reaction's on the clean face, each from its own reactants apart, in its own cell and at its own best site, which needn't be the same one", "eV": {"r²SCAN+rVV10": -0.17, "HSE06-D3(BJ)": -0.16, "optB88-vdW": -0.42, "rev-vdW-DF2": -0.33}, "agreement": "The slab's 4 methods with dispersion agree on the sign, and span 0.26 eV, or 153% of r²SCAN+rVV10's value."}, {"quantity": "reaction energy with all the products on the surface, from the layer and the gas apart", "eV": {"r²SCAN+rVV10": -2.39, "HSE06-D3(BJ)": -2.69, "optB88-vdW": -2.53, "rev-vdW-DF2": -2.2}, "agreement": "The slab's 4 methods with dispersion agree on the sign, and span 0.49 eV, or 21% of r²SCAN+rVV10's value."}, {"quantity": "reaction energy with its last product in the gas, from the layer and the gas apart", "eV": {"r²SCAN+rVV10": -1.98, "HSE06-D3(BJ)": -2.27, "optB88-vdW": -2.08, "rev-vdW-DF2": -1.82}, "agreement": "The slab's 4 methods with dispersion agree on the sign, and span 0.45 eV, or 23% of r²SCAN+rVV10's value."}], "states": [{"state": "the reaction's top", "energy_eV": -1.48, "lengths_Å": {"H110–Cl140": 1.52, "Mo139–O109": 1.78, "O109–H110": 1.24, "Mo139–Cl140": 2.84}, "height_of_its_Mo_above_the_undisturbed_layer's_highest_heavy_atom_Å": -1.1, "other_changes_among_the_surface's_own_bonds": "Al73–O109 parted", "bonded_neighbours_Å": {"O109": "H110 1.24, Mo139 1.78", "H110": "O109 1.24, Cl140 1.52", "Mo139": "O109 1.78, Cl143 2.27, Cl144 2.29, Cl142 2.31, Cl141 2.45, Cl140 2.84", "Cl140": "H110 1.52, Mo139 2.84"}, "bader_charges_e": {"O109": -0.97, "H110": 0.52, "Mo139": 2.21, "Cl140": -0.56}, "moments_muB": {"cell": 1.0, "Mo139": 0.81}, "gap_eV": {"r²SCAN+rVV10": 1.32, "HSE06-D3(BJ)": 2.53}, "dipole_e_Å": -0.41}, {"state": "the products on the surface", "energy_eV": -2.39, "lengths_Å": {"H110–Cl140": 1.3, "Mo139–O109": 1.68, "O109–H110": 4.53, "Mo139–Cl140": 4.93}, "height_of_its_Mo_above_the_undisturbed_layer's_highest_heavy_atom_Å": -1.6, "bonded_neighbours_Å": {"O109": "Mo139 1.68", "H110": "Cl140 1.30", "Mo139": "O109 1.68, Cl143 2.30, Cl144 2.33, Cl142 2.35, Cl141 2.38", "Cl140": "H110 1.30"}, "bader_charges_e": {"O109": -0.85, "H110": 0.34, "Mo139": 2.2, "Cl140": -0.36}, "moments_muB": {"cell": 1.0, "Mo139": 0.81}, "gap_eV": {"r²SCAN+rVV10": 1.81, "HSE06-D3(BJ)": 2.97}, "dipole_e_Å": -0.31}, {"state": "the surface without what leaves", "energy_eV": -1.98, "lengths_Å": {"Mo139–O109": 1.69}, "height_of_its_Mo_above_the_undisturbed_layer's_highest_heavy_atom_Å": -1.6, "bonded_neighbours_Å": {"O109": "Mo139 1.69, Al73 2.38", "Mo139": "O109 1.69, Cl142 2.31, Cl143 2.32, Cl144 2.33, Cl141 2.38"}, "bader_charges_e": {"O109": -0.89, "Mo139": 2.2}, "moments_muB": {"cell": 1.0, "Mo139": 0.8}, "gap_eV": {"r²SCAN+rVV10": 1.77, "HSE06-D3(BJ)": 2.95}, "dipole_e_Å": -0.23}], "positions_Å": {"the reaction's top": "O109 2.93 8.68 17.53; H110 4.17 8.76 17.53; Mo139 2.73 9.92 18.81; Cl140 5.43 9.42 18.08; Cl141 2.44 11.56 17.01; Cl142 2.93 8.46 20.59; Cl143 0.53 10.25 19.28; Cl144 3.73 11.59 20.01"}}], "not_searched": ["No attack on the inhibitor was searched, since none of the usual sorts suits it and this precursor."], "rates": {"celsius": [250, 400, 550], "gas_pressure_Pa": 10, "log10_collisions_with_a_site_per_second": [4.1, 4.1, 4.0], "the_whole_molecule": {"vibrations": "estimated", "entropy_of_adsorption_J_per_mol_K_at_400_C_and_1_bar": -182, "desorption": {"log10_prefactor_per_second_at_400_C": 17.4, "arrhenius_activation_energy_eV_at_400_C": {"r²SCAN+rVV10": 1.93, "rev-vdW-DF2": 1.73, "optB88-vdW": 2.06, "HSE06-D3(BJ)": 2.03}, "log10_rate_constant_per_second": {"r²SCAN+rVV10": [-1.3, 2.9, 5.5], "rev-vdW-DF2": [0.7, 4.4, 6.8], "optB88-vdW": [-2.5, 2.0, 4.7], "HSE06-D3(BJ)": [-2.2, 2.2, 4.9], "spread": [3.2, 2.4, 2.1]}}, "log10_share_of_sites_taken_if_it_did_not_react": {"r²SCAN+rVV10": [0.0, 0.0, -1.5], "rev-vdW-DF2": [0.0, -0.5, -2.7], "optB88-vdW": [0.0, 0.0, -0.8], "HSE06-D3(BJ)": [0.0, 0.0, -0.9], "spread": [0.0, 0.5, 1.9]}}, "reactions": [{"equation": "MoCl₅ → MoCl₄* + Cl*"}, {"equation": "O–H* + MoCl₅ → O–MoCl₄* + HCl", "vibrations": "from the clean face and estimated", "over_its_transition_state_from_the_bound_molecule": {"log10_prefactor_per_second_at_400_C": 12.9, "arrhenius_activation_energy_eV_at_400_C": {"r²SCAN+rVV10": 0.5, "rev-vdW-DF2": 0.44, "optB88-vdW": 0.46, "HSE06-D3(BJ)": 0.49}, "log10_rate_constant_per_second": {"r²SCAN+rVV10": [8.0, 9.1, 9.8], "rev-vdW-DF2": [8.6, 9.6, 10.2], "optB88-vdW": [8.4, 9.4, 10.1], "HSE06-D3(BJ)": [8.2, 9.2, 9.9], "spread": [0.6, 0.5, 0.4]}}, "log10_reverse_rate_constant_per_second": {"r²SCAN+rVV10": [3.8, 5.6, 6.8], "rev-vdW-DF2": [4.3, 6.0, 7.1], "optB88-vdW": [4.1, 5.8, 7.0], "HSE06-D3(BJ)": [2.0, 4.2, 5.7], "spread": [2.3, 1.8, 1.4]}, "desorption_of_its_by_product": {"log10_prefactor_per_second_at_400_C": 14.8, "arrhenius_activation_energy_eV_at_400_C": {"r²SCAN+rVV10": 0.31, "rev-vdW-DF2": 0.28, "optB88-vdW": 0.35, "HSE06-D3(BJ)": 0.32}, "log10_rate_constant_per_second": {"r²SCAN+rVV10": [11.8, 12.5, 12.9], "rev-vdW-DF2": [12.1, 12.7, 13.1], "optB88-vdW": [11.4, 12.2, 12.7], "HSE06-D3(BJ)": [11.8, 12.5, 12.9], "spread": [0.7, 0.5, 0.4]}}, "log10_chance_that_a_colliding_molecule_reacts_before_it_leaves": {"r²SCAN+rVV10": [0.0, 0.0, 0.0], "rev-vdW-DF2": [0.0, 0.0, 0.0], "optB88-vdW": [0.0, 0.0, 0.0], "HSE06-D3(BJ)": [0.0, 0.0, 0.0], "spread": [0.0, 0.0, 0.0]}, "log10_rate_per_site_per_second_if_it_were_the_only_reaction": {"r²SCAN+rVV10": [4.1, 4.1, 4.0], "rev-vdW-DF2": [4.1, 4.1, 4.0], "optB88-vdW": [4.1, 4.1, 4.0], "HSE06-D3(BJ)": [4.1, 4.1, 4.0], "spread": [0.0, 0.0, 0.0]}}]}}, "run_times": ["annealing of the layer with the learned potential PET-MAD and D3(BJ) (138 atoms): 625 s on 16 vCPUs (Intel Xeon).", "search for the precursor's poses on the layer with the learned potential PET-MAD and D3(BJ) (144 atoms): 1,044 s on 16 vCPUs (Intel Xeon).", "search for the precursor's reaction in the layer with the learned potential PET-MAD and D3(BJ), 2 runs (144 atoms): 2,262 to 3,311 s each on 16 vCPUs (AMD EPYC, Intel Xeon).", "r²SCAN+rVV10 relaxation of a molecule in the DFT code, with the learned potential PET-MAD choosing the steps, 2 runs (2 to 6 atoms): 15 to 104 s each on 8 vCPUs (AMD EPYC).", "r²SCAN+rVV10 single point of a molecule in the DFT code, with a search for lower electronic states, 2 runs (2 to 6 atoms): 16 to 59 s each on 8 vCPUs (AMD EPYC).", "r²SCAN+rVV10 relaxation, with the learned potential PET-MAD choosing the steps, 11 runs (138 to 144 atoms): 27 to 351 s each on 16 vCPUs (AMD EPYC, Intel Xeon).", "anneals by molecular dynamics, and relaxations with a learned potential, and not DFT, 4 runs (144 atoms): 112 to 183 s each on one shared H100.", "r²SCAN+rVV10 single point, with a search for lower electronic states, 7 runs (138 to 144 atoms): 55 to 268 s each on 16 vCPUs (AMD EPYC, Intel Xeon).", "r²SCAN+rVV10 search for a saddle in the DFT code, with the learned potential PET-MAD choosing the steps, 3 runs (144 atoms): 171 to 674 s each on 16 vCPUs (AMD EPYC, Intel Xeon).", "rev-vdW-DF2 single point, with a search for lower electronic states (138 atoms): 82 s on 16 vCPUs (AMD EPYC).", "optB88-vdW single point, with a search for lower electronic states (138 atoms): 77 s on 16 vCPUs (AMD EPYC).", "HSE06-D3(BJ) single point, with a search for lower electronic states (138 atoms): 314 s on 16 vCPUs (Intel Xeon).", "rev-vdW-DF2 single point of a molecule in the DFT code, with a search for lower electronic states, 2 runs (2 to 6 atoms): 15 to 35 s each on 8 vCPUs (AMD EPYC).", "optB88-vdW single point of a molecule in the DFT code, with a search for lower electronic states, 2 runs (2 to 6 atoms): 11 to 36 s each on 8 vCPUs (AMD EPYC).", "HSE06-D3(BJ) single point of a molecule in the DFT code, with a search for lower electronic states (6 atoms): 16 s on one H200.", "HSE06-D3(BJ) single point of a molecule in the DFT code, with a search for lower electronic states (2 atoms): 14 s on 8 vCPUs (AMD EPYC).", "rev-vdW-DF2 single points on 6 structures in the DFT code, with a search for lower electronic states (144 atoms): 352 s on 16 vCPUs (AMD EPYC).", "optB88-vdW single points on 6 structures in the DFT code, with a search for lower electronic states (144 atoms): 1,800 s on 16 vCPUs (Intel Xeon).", "HSE06-D3(BJ) single points on 6 structures in the DFT code, with a search for lower electronic states (144 atoms): 2,755 s on 16 vCPUs (Intel Xeon)."]}